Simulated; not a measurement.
{"guest": "Cl", "face": "Cu(110)", "about": "Cl on the face and between the atoms under it. That bears on whether it gathers at the face of a growing film of Cu, or is buried in it.", "coverage": "1 Cl atom in the cell, or 1.8 on each nm²", "method": "Plane-wave PAW DFT in VASP 6.6.1, with its usual datasets at 450 eV. rev-vdW-DF2 made the structures, from the proposals of the learned potential PET-MAD. RPBE, BEEF-vdW and r²SCAN+rVV10 are single points on those, with all lengths scaled to each one's own lattice. The face is an ideal one, in a small cell with no other defect, and energies are electronic unless they say otherwise. The slab is Cu54, 10.1 Å thick with its lowest 18 atoms held, in a cell of 0.55 nm² by 23.7 Å. Its k-mesh is 3×3 for structures and 7×7 for energies, which are extrapolated from a Gaussian smearing of 0.2 eV, and have a dipole correction. The slab's runs have no spin, and each state was tested for a magnet from one start in rev-vdW-DF2. Against rev-vdW-DF2's, lengths are +2.0% in RPBE, +1.6% in BEEF-vdW, -1.0% in r²SCAN+rVV10. A depth is measured from the surface that a ball of radius 4 Å traces as it rolls over the film's nuclei. An atom is on the face where that is negative, shallow down to 2.15 Å, and deep from there to 4.3 Å.", "search": "PET-MAD relaxed 100 starts of the atom, on the face and under it, and found 3 minima that leave the other atoms on their sites. DFT relaxed the lowest few of each zone. A zone's state is the lowest that ended there. Any structure in which whole planes of the film had slid was set aside, even if lower, since these values are for the unfaulted film.", "known_errors": ["Our check against measurements, mostly quoted ones, had only lone atoms in pure metals, with no halogen and only two on a lattice site. It added the interstitials' zero-point energies. For the deepest H's energy against the enthalpy of solution in the bulk, in 14 cases (H), rev-vdW-DF2 was off by a mean 0.11 eV (24% of their mean size), and by 21% in the changes between them, which met our mark. The first figure is 42% in RPBE, 52% in BEEF-vdW and 23% in r²SCAN+rVV10. For the face's state against the deepest, beside the enthalpy of segregation, in 15 cases (C, S, Si and H), rev-vdW-DF2 was off by a mean 0.29 eV (23% of their mean size), and by 56% in the changes between them, which missed our mark. The first figure is 25% in RPBE, 25% in BEEF-vdW and 30% in r²SCAN+rVV10. Those on a lattice site were off by 0.70 eV (50%) and 0.75 eV (79%), against measurements that we had marked beforehand as weak.", "In random samples, the differences between a case's states and tops moved by a mean 0.01 eV (1% of their mean size) and at most 0.10 eV, in 174 cases, with two more k-points each way in rev-vdW-DF2. Lone atoms' formation energies then moved by a mean 0.01 eV (1% of their mean size) and at most 0.14 eV, in 171 cases. The Bader charges' grid wasn't tested.", "Our DFT code, a second code with its own datasets, differed on the energies between states and tops by a mean 0.02 eV (1% of their mean size) and at most 0.14 eV, in 122 cases, and in r²SCAN+rVV10 by a mean 0.02 eV (1% of their mean size) and at most 0.15 eV, in 122 cases. It didn't repeat the formation energies.", "On lattice sites, a larger slab moved those differences in rev-vdW-DF2 by a mean 0.11 eV (13% of their mean size) and at most 0.53 eV, in 18 cases, and the formation energies by a mean 0.09 eV (5% of their mean size) and at most 0.59 eV, in 20 cases.", "Between the atoms, a larger slab moved those differences in rev-vdW-DF2 by a mean 0.08 eV (4% of their mean size) and at most 0.37 eV, in 9 cases, and the formation energies by a mean 0.05 eV (4% of their mean size) and at most 0.20 eV, in 9 cases.", "With three times the starts, on the same potential, 1 of 119 states and 1 of 15 tops were new or over 0.05 eV lower."], "states": {"on the face": {"formation_energy_eV": {"from": "HCl less ½ H2, in the gas", "rev-vdW-DF2": -1.33, "RPBE": -0.99, "BEEF-vdW": -1.23, "r²SCAN+rVV10": -1.52, "range": "0.53 eV, 42% of their mean size", "signs": "agree"}, "in_rev-vdW-DF2": {"depth_Å": -2.06, "height_over_the_clean_face's_outermost_atoms_Å": 1.99, "nearest_neighbours_Å": {"Cu": [2.26, 2.26]}, "bader_charge_e": -0.52, "largest_move_of_a_film_atom_Å": 0.14, "strain_energy_of_the_film_without_its_guests_on_the_structures_mesh_eV": 0.07, "wavenumbers_cm-1": "31 129 243", "it_and_its_neighbours_Å": "Cl 0.00 0.00 1.99; Cu 0.43 -1.22 0.13; Cu -0.43 1.22 0.13"}}, "shallow": "No minimum was found that leaves the other atoms on their sites. DFT's starts there ended 1 with one of the film's atoms moved by over 1.5 Å. The lowest structure at that depth, with one of the film's atoms moved by over 1.5 Å, lies +3.85 eV from the state on the face, in rev-vdW-DF2 on the structures' mesh.", "deep": "No minimum was found that leaves the other atoms on their sites. DFT's starts there ended 2 with one of the film's atoms moved by over 1.5 Å. The lowest structure at that depth, with one of the film's atoms moved by over 1.5 Å, lies +3.62 eV from the state on the face, in rev-vdW-DF2 on the structures' mesh."}, "run_times": ["rev-vdW-DF2 single points on a crystal at several volumes in VASP (1 atoms): 406 s on 16 vCPUs (AMD EPYC).", "RPBE single points on a crystal at several volumes in VASP (1 atoms): 24 s on 16 vCPUs (AMD EPYC).", "BEEF-vdW single points on a crystal at several volumes in VASP (1 atoms): 333 s on 16 vCPUs (AMD EPYC).", "r²SCAN+rVV10 single points on a crystal at several volumes in VASP (1 atoms): 81 s on 16 vCPUs (AMD EPYC).", "a search with the learned potential PET-MAD, 3 runs (54 to 55 atoms): 49 to 299 s each on 16 vCPUs (AMD EPYC).", "rev-vdW-DF2 relaxation of a slab in VASP, with the learned potential PET-MAD choosing the steps, 7 runs (54 to 55 atoms): 456 to 1,920 s each on 16 vCPUs (AMD EPYC, Intel Xeon).", "rev-vdW-DF2 single point on a slab in VASP, with Bader's charges by critic2, 2 runs (54 to 55 atoms): 1,208 to 1,272 s each on 16 vCPUs (AMD EPYC, Intel Xeon).", "RPBE, BEEF-vdW and r²SCAN+rVV10 single points on a slab in VASP, 2 runs (54 to 55 atoms): 4,785 to 4,971 s each on 16 vCPUs (AMD EPYC).", "rev-vdW-DF2 test for spin in VASP (54 atoms): 1,312 s on 16 vCPUs (AMD EPYC).", "rev-vdW-DF2 test for spin, force constants of a guest, and single point without it in VASP (55 atoms): 2,819 s on 16 vCPUs (AMD EPYC).", "rev-vdW-DF2 relaxation of a molecule, and its single points in four functionals, in VASP, 2 runs (2 atoms): 132 to 182 s each on 16 vCPUs (AMD EPYC)."]}